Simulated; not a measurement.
{"formula": "LiTaO3", "space_group": "Pnma", "property": "electric field gradients and quadrupole couplings", "method": {"name": "r²SCAN", "program": "dft", "known_error": "In our tests on 74 crystals, 83 quadrupole couplings of various elements lay typically 10% from the measured ones, and within 25% four times in five, though small ones can be far off."}, "notes": ["The gradients are for atoms at rest. Vzz is the tensor's principal value of largest size. A coupling is the size of eQVzz/h, for the isotope's tabulated quadrupole moment Q (Stone, IAEA, INDC(NDS)-0833, 2021). A site's number counts its element's sites in the structure's order.", "Spin–orbit coupling is left out, which can move the gradients at and beside Ta. In our tests it moved some heavy elements' by next to nothing, and Bi's in Bi₂Se₃ by over half.", "The remaining notes are on the crystal's structure and ground state.", "A crystal with this formula and space group has been made, but this one began from another, predicted structure, and needn't have the same arrangement of atoms.", "In a wide-gap oxide of Ti, V, Nb, Ta, Mo or W, the gap in r²SCAN is typically 0 to 15% below the measured edge of absorption, by our tests."], "caution": "Some of these results are doubtful; see the notes after them.", "values": {"sites": {"Li": {"Vzz_1e21_V_per_m2": 0.146, "asymmetry": 0.91, "Vzz_axis": "at 59° to its shortest bond (to O)", "isotope": "7Li", "quadrupole_coupling_size_MHz": 0.141, "highest_NQR_line_MHz": 0.08}, "Ta": {"Vzz_1e21_V_per_m2": 3.14, "asymmetry": 0.54, "isotope": "181Ta", "quadrupole_coupling_size_MHz": 241, "highest_NQR_line_MHz": 50.0}, "O1": {"Vzz_1e21_V_per_m2": 1.63, "asymmetry": 0.25, "isotope": "17O", "quadrupole_coupling_size_MHz": 1.01, "highest_NQR_line_MHz": 0.299}, "O2": {"Vzz_1e21_V_per_m2": 1.48, "asymmetry": 0.07, "isotope": "17O", "quadrupole_coupling_size_MHz": 0.918, "highest_NQR_line_MHz": 0.275}}}, "structure": {"cell": {"a": 5.415, "b": 7.533, "c": 5.176}, "sites": [["Li", "4c", 0.0014, 0.25, 0.4992], ["Ta", "4a", 0, 0, 0], ["O", "4c", 0.4681, 0.25, 0.6169], ["O", "8d", 0.1913, 0.559, 0.6855]], "relaxed_in": "r²SCAN", "starting_structure": "a calculated one from the Open Quantum Materials Database"}, "ground_state": {"method": "r²SCAN", "program": "dft", "energy_above_hull_meV_per_atom": 23, "magnetic_order": "none"}, "notes_on_the_results": {"notes": ["Where the asymmetry is near 1, Vzz's sign and axis say little.", "The remaining notes are on the crystal's structure and ground state.", "The crystal lies 23 meV per atom above another structure of this formula, a measured one (COD 2101846) in space group R3c."]}, "run_times": {"this_property": ["r²SCAN single point with electric field gradients (20 atoms, 200 k-points): 25 s on 4 vCPUs (Intel Xeon)."]}}